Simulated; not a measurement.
{"series": "Capture at the levels of Ga_Al–Mg_Al in α-Al₂O₃", "what_changes": "the charge", "about": "These values are gathered from the members' own records, and the series may have further members that aren't given here. A pair of members is compared in the methods that have both. The methods disagree on it if two put it in opposite orders, each by more than any stated margin, and it's otherwise too close to tell if one is within that margin. Signs are counted likewise. A percentage is null where the mean size is within the margin. Agreement between methods doesn't show that they're right.", "quantities": [{"quantity": "the level above the valence band, in eV", "methods_and_checks": ["DFT, in supercells of 120 to 224 sites, with the screened hybrid HSE06, r²SCAN with 1/ε∞ of exact exchange (DD-r²SCAN), the middle-range hybrid HISS and plain r²SCAN. Each has its own band edges and its own curves, along the line between the two charges' minima. A small v is a vacancy. HSE06's levels passed their lab check, missing 55 measured ones, mostly in Si, Ge and GaN, by 0.13 eV on average (10% of the gap), while HISS's and r²SCAN's failed it. HSE06's differences within a host missed by 0.14 eV, nearly their own mean size, its only three in oxides were about 0.4 eV too shallow, and no gate oxide or silicon nitride was checked."], "members": [{"member": "(+1/0)", "note": "Its own record has further notes. It's outside the gap in r²SCAN.", "HSE06": 0.35, "DD-r²SCAN": 1.33, "HISS": 0.78, "r²SCAN": -0.12}, {"member": "(0/-1)", "HSE06": 0.72, "DD-r²SCAN": 1.74, "HISS": 1.21, "r²SCAN": 0.21}, {"member": "(-2/-3)", "note": "-2 is never the stable charge. Its own record has further notes.", "HSE06": 7.5, "DD-r²SCAN": 8.74, "HISS": 8.23, "r²SCAN": 6.77}], "agreement": {"margin": 0.03, "all methods": {"on_each_member's_sign": {"agree": 2}, "on_each_pair's_order": {"agree": 3, "disagree": 0}}, "DD-r²SCAN against HSE06": {"on_each_member's_sign": {"agree": 3, "disagree": 0}, "on_each_pair's_order": {"agree": 3, "disagree": 0}, "mean_difference": 1.08, "mean_absolute_difference_as_percent_of_the_mean_size": 37.8, "mean_absolute_difference_in_changes_between_members_as_percent_of_their_mean_size": 3.6}, "HISS against HSE06": {"on_each_member's_sign": {"agree": 3, "disagree": 0}, "on_each_pair's_order": {"agree": 3, "disagree": 0}, "mean_difference": 0.55, "mean_absolute_difference_as_percent_of_the_mean_size": 19.3, "mean_absolute_difference_in_changes_between_members_as_percent_of_their_mean_size": 4.2}, "r²SCAN against HSE06": {"on_each_member's_sign": {"agree": 2}, "on_each_pair's_order": {"agree": 3, "disagree": 0}, "mean_difference": -0.57, "mean_absolute_difference_as_percent_of_the_mean_size": 20.0, "mean_absolute_difference_in_changes_between_members_as_percent_of_their_mean_size": 3.6}}}, {"quantity": "the mean of the two charges' relaxation energies, in eV", "methods_and_checks": ["DFT, in supercells of 120 to 224 sites, with the screened hybrid HSE06, r²SCAN with 1/ε∞ of exact exchange (DD-r²SCAN), the middle-range hybrid HISS and plain r²SCAN. Each has its own band edges and its own curves, along the line between the two charges' minima. A small v is a vacancy. These missed their lab check: 20 in HSE06, mostly in GaN, were too large by 0.17 eV on average (53% of their mean), as an offset and not a factor, though changes within a host were good to 28%."], "members": [{"member": "(+1/0)", "note": "Its own record has further notes. HSE06's, DD-r²SCAN's and HISS's rest on an extended curve.", "HSE06": 1.28, "DD-r²SCAN": 1.62, "HISS": 1.61, "r²SCAN": 0.44}, {"member": "(0/-1)", "note": "HSE06's, HISS's and r²SCAN's rest on an extended curve.", "HSE06": 1.38, "DD-r²SCAN": 1.61, "HISS": 1.64, "r²SCAN": 0.45}, {"member": "(-2/-3)", "note": "-2 is never the stable charge. Its own record has further notes. r²SCAN's rests on an extended curve.", "HSE06": 1.64, "DD-r²SCAN": 1.8, "HISS": 1.84, "r²SCAN": 1.58}], "agreement": {"margin": 0.03, "all methods": {"on_each_member's_sign": {"agree": 3, "disagree": 0}, "on_each_pair's_order": {"agree": 2, "disagree": 0}}, "DD-r²SCAN against HSE06": {"on_each_member's_sign": {"agree": 3, "disagree": 0}, "on_each_pair's_order": {"agree": 2, "disagree": 0}, "mean_difference": 0.243, "mean_absolute_difference_as_percent_of_the_mean_size": 17.0, "mean_absolute_difference_in_changes_between_members_as_percent_of_their_mean_size": 50.0}, "HISS against HSE06": {"on_each_member's_sign": {"agree": 3, "disagree": 0}, "on_each_pair's_order": {"agree": 2, "disagree": 0}, "mean_difference": 0.263, "mean_absolute_difference_as_percent_of_the_mean_size": 18.4, "mean_absolute_difference_in_changes_between_members_as_percent_of_their_mean_size": 36.1}, "r²SCAN against HSE06": {"on_each_member's_sign": {"agree": 3, "disagree": 0}, "on_each_pair's_order": {"agree": 2, "disagree": 0}, "mean_difference": -0.61, "mean_absolute_difference_as_percent_of_the_mean_size": 42.6, "mean_absolute_difference_in_changes_between_members_as_percent_of_their_mean_size": 241.7}}}, {"quantity": "the classical barrier to capturing a hole, in eV, where the level is in the gap and the curves give one under 2.5", "methods_and_checks": ["DFT, in supercells of 120 to 224 sites, with the screened hybrid HSE06, r²SCAN with 1/ε∞ of exact exchange (DD-r²SCAN), the middle-range hybrid HISS and plain r²SCAN. Each has its own band edges and its own curves, along the line between the two charges' minima. A small v is a vacancy. These missed their lab check: half of 16 in HSE06 were 0.12 to 2.3 eV where the measured activation energy is under 0.09, so a high one doesn't show that the real capture is slow."], "members": [{"member": "(+1/0)", "note": "Its own record has further notes. HSE06's, DD-r²SCAN's and HISS's rest on an extended curve.", "DD-r²SCAN": 0.01}, {"member": "(0/-1)", "note": "HSE06's, DD-r²SCAN's, HISS's and r²SCAN's rest on an extended curve.", "HSE06": 0.06, "DD-r²SCAN": 0.01, "HISS": 0.02, "r²SCAN": 0.03}, {"member": "(-2/-3)", "note": "-2 is never the stable charge. Its own record has further notes. HSE06's is over 2.5."}]}]}